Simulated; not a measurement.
{"formula": "FeNiAs4", "space_group": "P2/m", "property": "magnetocrystalline anisotropy and orbital moments", "method": {"name": "r²SCAN with spin–orbit coupling, in the projected form, by second variation, summed by tetrahedra", "program": "dft", "known_error": "On 20 ferromagnetic metals in our tests, given their measured structures and orders, it had the measured easy direction for 16 and the anisotropy constant within a factor of two for 10, but another order can reverse its sign. r²SCAN has no unique form for spins that can tilt. On 60 random magnets with small cells, in the DFT code but with smearing, older PAW data and coarser k-meshes, the spin–orbit part in its multicollinear form, which we trust less, differed from the projected form's by a median of 21%, and had the other sign for 6. In the projected form, second variation came within 10% of self-consistent runs for 56 of the 58 of those that had both."}, "notes": ["The anisotropy is for 0 K, and includes the dipolar energy. We haven't tested the orbital moments against measurements.", "The remaining notes are on the crystal's structure and ground state.", "r²SCAN can give a metal moments that are too large, or that the real one lacks, and can choose the wrong order."], "values": {"anisotropy_constant_MJ_per_m3": 0.084, "anisotropy_energy_meV_per_magnetic_atom": 0.049, "easy_axis": "[0.18 0 1]", "hard_axis": "[1 0 −0.13]", "direction_is_clear_of_the_k_point_error": true, "orbital_moments_μB": {"spins along [0.18 0 1]": {"Fe": 0.024}, "spins along b": {"Fe": 0.017}}}, "structure": {"cell": {"a": 5.076, "b": 3.156, "c": 5.892, "beta": 90.17}, "sites": [["Fe", "1a", 0, 0, 0], ["Ni", "1h", 0.5, 0.5, 0.5], ["As", "2m", 0.1842, 0, 0.3631], ["As", "2n", 0.3111, 0.5, 0.8692]], "relaxed_in": "r²SCAN", "starting_structure": "a calculated one from the Materials Project"}, "ground_state": {"method": "r²SCAN", "program": "dft", "energy_above_hull_meV_per_atom": 0, "magnetic_order": "antiferromagnetic"}, "notes_on_the_results": {"notes": ["In the calculated order, spins are parallel out to 5.08 Å, and opposed in all of the Fe–Fe pairs at 5.89 Å and in none at 5.98 Å. The real crystal's pattern can be another.", "Spin–orbit coupling is added to the collinear state by second variation. In r²SCAN the spin moments within atomic spheres are Fe ±0.97 μB.", "The easiest direction is [0.18 0 1]. Spins along b cost 0.049 meV per magnetic atom more, and along [1 0 −0.13], the hardest, 0.084. The barrier between the first two is K = 0.084 MJ/m³, to within about 0.004 from the k-points and how they are summed.", "In meV per magnetic atom, the energy along b less that along [0.18 0 1] is made of +0.057 from spin–orbit coupling in second variation with smearing, +0.000 from removing the smearing and −0.008 from the dipolar fields between the atoms (without a sample's shape). Half the change in each element's spin–orbit energy is Fe +0.039, Ni +0.000, As +0.017. That splits what two elements cause together equally between them, and would add up to the first part if second order were exact.", "Orbital moments are means over a site's atoms, projected on orthogonalised (Löwdin) atomic orbitals, in second variation, and positive where parallel to the atom's spin.", "The dipolar part is summed over the spin density of the run without spin–orbit coupling. It leaves out each atom's field on itself, taking an atom to be all the points that lie nearest to it.", "In its projected form, r²SCAN sees the spin density only along the direction that is being tested, so a tilt of the spins away from that direction has no exchange field.", "The finest k-mesh has 1,536 points. The directions' energies are summed on it by tetrahedra, which have no smearing but converge more slowly with the k-mesh. The density, the spin and orbital moments and the elements' shares have a Gaussian smearing of 0.1 eV. The PAW data and the cutoff, of 561 eV, are the defaults of the DFT code."]}, "run_times": {"this_property": ["r²SCAN single point (12 atoms, 192 k-points, spin-polarised): 54 s on 8 vCPUs (Intel Xeon).", "NumPy and SciPy, dipolar sum over the spin density: 11 s on 8 vCPUs (Intel Xeon).", "r²SCAN single point with force-theorem magnetic anisotropy, continued from the converged state (12 atoms, 192 k-points, 1,536-point k-mesh for the non-self-consistent bands, spin-polarised): 8.7 min on 8 vCPUs (Intel Xeon).", "Together these used 79 vCPU-minutes."]}}